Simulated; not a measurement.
{"formula": "AgPdInO4", "space_group": "Imma", "property": "phonon spectrum", "method": {"name": "harmonic phonons by finite displacements in r²SCAN", "program": "The DFT code for the forces and phonopy 4.13 for the interpolation, with our own scripts for the force constants and sums", "known_error": "In our tests of r²SCAN on insulators without moments, the highest optical frequency at Γ, without any longitudinal shift, was typically 1.3% from the measured one (91 crystals) and the entropy at 298 K 1.2% (62), with nine in ten within about 6 and 4%, but one soft polar mode was 30% too low."}, "notes": ["The force constants are from frozen waves at 5 distinct wavevectors, on a superlattice that is at least 12 Å across.", "The LO–TO splitting is from Born charges and ε∞ found by perturbation theory with r²SCAN.", "The optical frequencies at Γ are without the shift of the longitudinal modes.", "The sums over the modes are given whether or not the crystal survives to each temperature, and leave out anharmonicity and thermal expansion.", "An instability between the calculated wavevectors could be missed, as could a weak one to a uniform strain.", "The Debye temperature is that of a Debye spectrum with the same mean frequency, and can lie far from the usual one, which rests on the sound waves.", "The dispersion's lines are in the reciprocal axes of the conventional cell, and run from Γ up to the wave that doubles the primitive cell. A point with * is interpolated, which is least sure for the lowest branches, and can make a real mode imaginary. At ζ = 0 the longitudinal modes have their shift for that direction.", "Wavevectors q are in the reciprocal axes of the conventional cell.", "The remaining notes are on the crystal's structure and ground state.", "r²SCAN puts Cu's and Ag's filled d levels too high, so such a compound's gap is typically 0.8 to 1.5 eV too narrow, and can close."], "values": {"has_imaginary_modes": false, "highest_frequency_cm-1": 585, "optical_frequencies_at_gamma_cm-1": [83, 91, 92, 97, 99, 100, 101, 101, 121, 174, 220, 220, 235, 246, 317, 333, 335, 366, 385, 393, 405, 445, 446, 451, 464, 465, 475, 479, 482, 485, 487, 502, 505, 509, 515, 546, 551, 560, 568], "highest_longitudinal_frequency_at_gamma_cm-1": 577, "frequencies_at_zone_boundary_cm-1": {"q = (0, 0, 1)": [37, 53, 69, 81, 88, 90, 99, 115, 118, 148, 150, 163, 176, 178, 205, 214, 240, 312, 348, 374, 375, 399, 406, 415, 418, 421, 443, 445, 467, 472, 473, 481, 499, 502, 503, 510, 521, 522, 542, 552, 556, 562], "q = (0, 1/2, 1/2)": [38, 43, 71, 73, 88, 96, 100, 108, 119, 136, 138, 141, 175, 196, 214, 226, 232, 321, 339, 377, 377, 389, 400, 405, 427, 438, 449, 457, 468, 473, 476, 483, 493, 496, 498, 506, 510, 517, 544, 546, 558, 585], "q = (1/2, 0, 1/2)": [44, 44, 80, 81, 81, 90, 92, 98, 99, 134, 148, 168, 177, 190, 212, 215, 223, 271, 336, 364, 375, 382, 409, 410, 421, 445, 456, 476, 478, 483, 492, 496, 503, 507, 510, 512, 518, 522, 542, 546, 551, 564], "q = (1/2, 1/2, 0)": [61, 61, 66, 66, 90, 90, 107, 107, 139, 139, 159, 159, 180, 180, 202, 202, 249, 249, 353, 353, 395, 395, 412, 412, 424, 424, 475, 475, 479, 479, 491, 491, 508, 508, 519, 519, 520, 520, 531, 531, 544, 544]}, "dispersion_cm-1": {"(ζ, 0, 0)": {"ζ = 0": [0, 0, 0, 83, 91, 92, 97, 99, 100, 101, 102, 129, 174, 220, 220, 235, 246, 317, 333, 335, 366, 385, 402, 405, 445, 446, 451, 464, 465, 475, 479, 485, 487, 502, 505, 507, 515, 546, 551, 560, 568, 570], "ζ = 1/2*": [41, 60, 72, 78, 86, 88, 97, 106, 115, 120, 123, 181, 183, 186, 205, 209, 235, 267, 335, 357, 384, 389, 402, 414, 423, 445, 454, 477, 479, 480, 482, 506, 507, 509, 512, 515, 516, 529, 540, 545, 548, 558], "ζ = 1": [37, 53, 69, 81, 88, 90, 99, 115, 118, 148, 150, 163, 176, 178, 205, 214, 240, 312, 348, 374, 375, 399, 406, 415, 418, 421, 443, 445, 467, 472, 473, 481, 499, 502, 503, 510, 521, 522, 542, 552, 556, 562]}, "(0, ζ, 0)": {"ζ = 0": [0, 0, 0, 83, 91, 92, 98, 100, 101, 101, 102, 121, 174, 220, 233, 235, 246, 317, 333, 335, 366, 385, 393, 407, 445, 446, 451, 464, 465, 479, 482, 485, 487, 500, 502, 505, 509, 515, 546, 551, 568, 573], "ζ = 1/2*": [49, 57, 60, 77, 89, 93, 106, 124, 125, 130, 132, 137, 144, 216, 220, 222, 228, 321, 339, 364, 381, 399, 400, 413, 425, 434, 450, 456, 466, 472, 475, 488, 493, 497, 505, 505, 508, 510, 543, 549, 559, 578], "ζ = 1": [37, 53, 69, 81, 88, 90, 99, 115, 118, 148, 150, 163, 176, 178, 205, 214, 240, 312, 348, 374, 375, 399, 406, 415, 418, 421, 443, 445, 467, 472, 473, 481, 499, 502, 503, 510, 521, 522, 542, 552, 556, 562]}, "(0, 0, ζ)": {"ζ = 0": [0, 0, 0, 83, 91, 92, 97, 99, 101, 101, 101, 121, 177, 220, 220, 235, 261, 317, 335, 335, 366, 385, 393, 405, 446, 446, 451, 464, 465, 475, 479, 482, 485, 502, 505, 509, 515, 529, 546, 560, 566, 577], "ζ = 1/2*": [37, 40, 78, 78, 82, 89, 99, 106, 107, 110, 122, 136, 178, 208, 212, 227, 251, 324, 342, 344, 379, 382, 402, 406, 426, 441, 448, 450, 470, 472, 476, 480, 490, 500, 505, 509, 519, 535, 544, 561, 562, 564], "ζ = 1": [37, 53, 69, 81, 88, 90, 99, 115, 118, 148, 150, 163, 176, 178, 205, 214, 240, 312, 348, 374, 375, 399, 406, 415, 418, 421, 443, 445, 467, 472, 473, 481, 499, 502, 503, 510, 521, 522, 542, 552, 556, 562]}}, "density_of_states": {"bin_width_cm-1": 40, "percent_of_modes": [1, 8, 12, 7, 5, 7, 2, 1, 4, 6, 8, 11, 16, 10, 2]}, "mean_frequency_cm-1": 327, "mean_frequency_by_element_cm-1": {"Ag": 92, "Pd": 257, "In": 166, "O": 444}, "debye_temperature_of_the_mean_frequency_K": 628, "widest_gap_cm-1": 0, "zero_point_energy_meV_per_atom": 60.9, "vibrational_free_energy_meV_per_atom": {"50 K": 60, "100 K": 58, "200 K": 47, "298 K": 28, "600 K": -67, "1000 K": -250}, "vibrational_entropy_J_per_K_mol_atoms": {"50 K": 2.4, "100 K": 6.7, "200 K": 15.0, "298 K": 22.1, "600 K": 37.4, "1000 K": 49.6}, "isochoric_heat_capacity_J_per_K_mol_atoms": {"50 K": 4.3, "100 K": 8.6, "200 K": 15.7, "298 K": 19.7, "600 K": 23.4, "1000 K": 24.4}, "isochoric_specific_heat_at_298_K_J_per_g_K": 0.35, "mean_on_site_force_constant_N_per_m": {"Ag": 68, "Pd": 543, "In": 252, "O": 196}, "rms_displacement_along_one_axis_at_298_K_Å": {"Ag": 0.111, "Pd": 0.065, "In": 0.081, "O": 0.083}, "rms_displacement_along_one_axis_at_0_K_Å": {"Ag": 0.044, "Pd": 0.03, "In": 0.035, "O": 0.053}, "rms_displacement_by_axis_at_298_K_Å": {"Ag": {"a": 0.114, "b": 0.11, "c": 0.11}, "Pd": {"a": 0.061, "b": 0.069, "c": 0.065}, "In": {"a": 0.087, "b": 0.077, "c": 0.08}, "O": {"a": 0.082, "b": 0.085, "c": 0.083}}}, "structure": {"cell": {"a": 6.193, "b": 6.57, "c": 9.075}, "sites": [["Ag", "4e", 0, 0.25, 0.6389], ["Pd", "4c", 0.25, 0.25, 0.25], ["In", "4a", 0, 0, 0], ["O", "8h", 0, 0.0499, 0.242], ["O", "8i", 0.2257, 0.25, 0.027]], "relaxed_in": "r²SCAN", "starting_structure": "a calculated one from the Alexandria database"}, "ground_state": {"method": "r²SCAN", "program": "dft", "energy_above_hull_meV_per_atom": 74, "magnetic_order": "none"}, "notes_on_the_results": {"notes": ["The zone's boundary is listed only where a wave doubles the cell. The softest mode there has 63% of its kinetic energy on In, 24% on Ag and 13% on O. In moves furthest.", "The spectrum has no gap wider than 6 cm⁻¹."]}, "run_times": {"this_property": ["r²SCAN single point (14 atoms, 384 k-points): 37 s on 4 vCPUs (Intel Xeon).", "r²SCAN single point, 64 runs: from 19 s (14 atoms, 384 k-points) to 2.0 min (28 atoms, 192 k-points) on 16 vCPUs, summing to 67 min.", "r²SCAN DFPT permittivity and Born charges with their ground state (14 atoms, 192 k-points, further k-points of its own for the field's response): 68 s on 16 vCPUs (Intel Xeon).", "phonopy, phonon spectrum and thermal properties from given force constants (14 atoms): 12 s on 4 vCPUs (Intel Xeon).", "phonopy, phonon density of states from given force constants (14 atoms): 6 s on 4 vCPUs (Intel Xeon).", "phonopy, phonon dispersion from given force constants (14 atoms): 2 s on 4 vCPUs (Intel Xeon).", "Together these used 18 vCPU-hours."]}}